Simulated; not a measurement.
{"formula": "Sc3Ru2Ge", "space_group": "P4/mmm", "property": "Mössbauer parameters", "of": {"nucleus": "99Ru"}, "method": {"name": "r²SCAN", "program": "dft", "known_error": "In our tests its isomer shifts missed 11 measured ones by 0.06 mm/s on average, of a range of 1.9."}, "notes": ["The parameters are for atoms at rest. Velocities are for the γ ray of 89.4 keV. The coupling is eQVzz, for the excited level's tabulated quadrupole moment Q of +231 mb (Stone, IAEA, INDC(NDS)-0833, 2021).", "The isomer shift is against Ru metal, from the density at the nucleus by a straight line that is fitted to the measured shifts of 11 sites. Four of those are complex ions, which we calculated in salts of our own choice. We haven't compared this nucleus's calculated couplings with measured ones."], "values": {"sites": {"Ru": {"isomer_shift_mm_per_s": -0.14, "quadrupole_coupling_mm_per_s": 0.22, "Vzz_1e21_V_per_m2": 2.84, "asymmetry": 0, "Vzz_axis": "along c"}}}, "structure": {"cell": {"a": 3.301, "c": 9.339}, "sites": [["Sc", "1a", 0, 0, 0], ["Sc", "2g", 0, 0, 0.3238], ["Ru", "2h", 0.5, 0.5, 0.1705], ["Ge", "1d", 0.5, 0.5, 0.5]], "relaxed_in": "r²SCAN", "starting_structure": "a calculated one from the Alexandria database"}, "ground_state": {"method": "r²SCAN", "program": "dft", "energy_above_hull_meV_per_atom": 23, "magnetic_order": "none"}, "notes_on_the_results": {"notes": ["By Löwdin's projections, Ru's d orbitals hold 7.55 electrons, and dxy + dx²−y² − (dxz + dyz)/2 − dz² is +0.05, with z along the axis of Vzz. These counts move charge from anions to cations, so they compare only between sites with like neighbours, and to about 0.03 electron. A positive imbalance makes Vzz more positive, but uneven p orbitals, which aren't counted, often outweigh it."]}, "run_times": {"this_property": ["r²SCAN single point with electric field gradients (6 atoms, 3,888 k-points): 12 s on 16 vCPUs (AMD EPYC).", "r²SCAN single point with electric field gradients (6 atoms, 1,800 k-points): 17 s on 4 vCPUs (AMD EPYC).", "r²SCAN single point (6 atoms, 864 k-points): 12 s on 4 vCPUs (AMD EPYC).", "Together these used 5.1 vCPU-minutes."]}}